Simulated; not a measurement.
{"formula": "TaMn2Al5", "space_group": "I4/mmm", "property": "magnetic moments under pressure", "method": {"name": "r²SCAN, from cells of slightly less and more volume with the shape and atoms relaxed, at 0 K", "program": "dft", "known_error": "In our tests of r²SCAN on three strongly magnetic metals, the net moment's fall with pressure was within 12% of the measured one in two of them, but three times too small in YFe₂, and in 29 crystals whose d ln m/d ln V was 1 or more, another meta-GGA found no magnetic order in half, and typically differed by a factor of two in the rest."}, "notes": ["The values leave out spin–orbit coupling.", "The remaining notes are on the crystal's structure and ground state.", "r²SCAN can give a metal moments that are too large, or that the real one lacks, and can choose the wrong order."], "structure": {"cell": {"a": 3.889, "c": 15.355}, "sites": [["Ta", "2a", 0, 0, 0], ["Mn", "4e", 0, 0, 0.2457], ["Al", "2b", 0, 0, 0.5], ["Al", "8g", 0, 0.5, 0.136]], "relaxed_in": "r²SCAN", "starting_structure": "a calculated one from the Alexandria database"}, "values": {"log_moment_slope_with_log_volume": 1.8, "hydrostatic_bulk_modulus_GPa": 114}, "ground_state": {"method": "r²SCAN", "program": "dft", "energy_above_hull_meV_per_atom": 38, "magnetic_order": "ferromagnetic"}, "notes_on_the_results": {"notes": ["With 2% less and more volume (steps of 0.02 in ln V), and the shape and atoms relaxed, in the same magnetic order, the pressure changes by +2.43 and −2.15 GPa, which is a bulk modulus of 114 GPa. Each 1% of volume changes a by 0.30% and c by 0.41%.", "The integral of the spin density's size, which is 0.80 μB per atom, changes by −3.60% when squeezed and by +3.61% when stretched, so d ln m/d ln V is 1.80. The net moment changes by −0.191 and +0.221 μB per formula unit."]}, "run_times": {"this_property": ["r²SCAN relaxation in a fixed cell, 5 runs (8 atoms, 800 k-points, spin-polarised): from 13 s to 25 s (both of those: 3 steps) on 16 vCPUs (Intel Xeon), summing to 90 s."]}}